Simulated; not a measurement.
{"formula": "Zr2Ti4Ga3N3", "space_group": "C2/c", "property": "Bader charges", "method": {"name": "r²SCAN, with Bader's analysis of the density", "program": "our DFT code", "known_error": "In our tests on over 100 crystals, our DFT code's and VASP's mean charges of an element differed by 0.01 e in the median, and by about 0.3 e at most, in perchlorates, where our DFT code's match a calculation with all the electrons."}, "notes": ["A Bader charge is not an oxidation state: in a salt it's usually smaller, and in an alloy it also counts how the atoms share the space.", "Our own script averages the atoms' charges, and gives any maximum of the density on a bond between two like atoms of a non-metal or metalloid to those atoms.", "Electrons between the atoms, as in an electride, count as an atom's unless the density has a maximum there."], "values": {"mean_charges_e": {"Zr": 1.52, "Ti": 1.44, "Ga": -1.04, "N": -1.9}, "mean_basin_volumes_Å3": {"Zr": 14.7, "Ti": 9.6, "Ga": 20.4, "N": 11.6}}, "structure": {"cell": {"a": 9.222, "b": 5.323, "c": 13.695, "beta": 103.02}, "sites": [["Zr", "8f", 0.0448, 0.0818, 0.8911], ["Ti", "8f", 0.11, 0.4107, 0.0804], ["Ti", "8f", 0.2262, 0.4192, 0.4197], ["Ga", "4e", 0, 0.4726, 0.25], ["Ga", "8f", 0.2222, 0.1376, 0.2512], ["N", "4c", 0.25, 0.25, 0], ["N", "8f", 0.0841, 0.2515, 0.4999]], "relaxed_in": "r²SCAN", "starting_structure": "a calculated one from the Open Quantum Materials Database"}, "ground_state": {"method": "r²SCAN", "program": "our DFT code", "energy_above_hull_meV_per_atom": 15, "magnetic_order": "none"}, "run_times": {"this_property": ["Our DFT code, r²SCAN single point with Bader charges (24 atoms, 288 k-points): 40 s on 16 vCPUs (Intel Xeon)."]}}